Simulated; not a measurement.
{"formula": "GdMoO4Br", "space_group": "P-1", "property": "band gap and magnetic moments under pressure", "method": {"name": "r²SCAN, from cells of slightly less and more volume with the shape and atoms relaxed, at 0 K", "program": "dft", "known_error": "In our tests of r²SCAN on nine mostly stiff crystals without moments, the gap's dE/d ln V was on average 1.0 eV from the measured one and its dE/dP 7 meV per GPa, though a soft crystal's error per GPa can be many times that, and those tests say nothing of a magnet's slopes."}, "notes": ["The remaining notes are on the crystal's structure and ground state.", "The gap in r²SCAN is typically 20 to 30% too narrow, by our tests.", "r²SCAN can choose the wrong magnetic order, or give one to a crystal that really has none."], "caution": "Some of these results are doubtful; see the notes after them.", "values": {"gap_slope_with_pressure_meV_per_GPa": null, "gap_slope_with_log_volume_eV": null, "least_direct_gap_slope_with_log_volume_eV": null, "log_moment_slope_with_log_volume": 0.01, "hydrostatic_bulk_modulus_GPa": 53.8}, "structure": {"cell": {"a": 6.911, "b": 7.283, "c": 11.048, "alpha": 105.4, "beta": 107.39, "gamma": 92.94}, "sites": [["Gd", "2i", 0.1099, 0.3487, 0.2323], ["Gd", "2i", 0.1474, 0.1226, 0.7316], ["Mo", "2i", 0.2314, 0.814, 0.1336], ["Mo", "2i", 0.2742, 0.5929, 0.6289], ["O", "2i", 0.1047, 0.0173, 0.1795], ["O", "2i", 0.1236, 0.6516, 0.2006], ["O", "2i", 0.1586, 0.7932, 0.7003], ["O", "2i", 0.1688, 0.7291, 0.9612], ["O", "2i", 0.1729, 0.5091, 0.4547], ["O", "2i", 0.2125, 0.4184, 0.7009], ["O", "2i", 0.4609, 0.3527, 0.3276], ["O", "2i", 0.5031, 0.1323, 0.7937], ["Br", "2i", 0.2422, 0.014, 0.482], ["Br", "2i", 0.31, 0.2869, 0.0207]], "relaxed_in": "r²SCAN", "starting_structure": "a calculated one from the Materials Project"}, "ground_state": {"method": "r²SCAN", "program": "dft", "energy_above_hull_meV_per_atom": 0, "band_gap_eV": 2.17, "magnetic_order": "ferrimagnetic", "kind_of_order_is_decided_in_this_method": false}, "notes_on_the_results": {"notes": ["With 2% less and more volume (steps of 0.02 in ln V), and the shape and atoms relaxed, in the same magnetic order, the pressure changes by +1.10 and −1.05 GPa, which is a bulk modulus of 53.8 GPa. Each 1% of volume changes a by 0.31%, b by 0.32% and c by 0.52%, and the angles too.", "The r²SCAN gap changes by +29 meV when squeezed and by −17 meV when stretched. Those make no single slope. The squeezed side alone gives a dE/d ln V of −1.45 eV and the stretched side −0.84, and neither counts as a result.", "The least direct gap changes by +8 meV when squeezed and by +2 meV when stretched. Those make no single slope. The squeezed side alone gives a dE/d ln V of −0.40 eV and the stretched side 0.11, and neither counts as a result.", "The integral of the spin density's size, which is 1.01 μB per atom, changes by −0.01% when squeezed and by +0.01% when stretched, so d ln m/d ln V is 0.01.", "The remaining notes are on the crystal's structure and ground state.", "Learned potentials relaxed some other structures of this formula and put them higher, and DFT didn't calculate them, so one may still be lower.", "The magnetic order is undecided, since the lowest states are too close to rank with confidence. Its opposed Gd moments are equal, as in an antiferromagnet, and it counts as ferrimagnetic only because no symmetry relates their sites."]}, "run_times": {"this_property": ["r²SCAN relaxation in a fixed cell, 11 runs (28 atoms, 84 k-points, spin-polarised): from 82 s (3 steps) to 3.9 min (7 steps) on 16 vCPUs, summing to 28 min.", "r²SCAN single point with band energies, 3 runs (28 atoms, 84 k-points, bands at 54 k-points, spin-polarised): 64 to 74 s each on 16 vCPUs (AMD EPYC), summing to 3.4 min.", "Together these used 8.3 vCPU-hours."]}}